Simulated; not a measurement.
{"property": "core-level binding energies and their shifts (XPS)", "surface": "β-Si₃N₄(0001) with 6.0 NH₂ and 6.0 NH per nm²", "species": "What this step leaves on the surface.", "step": "First ligand exchange, on β-Si₃N₄(0001) with 6.0 NH₂ and 6.0 NH per nm²: Hf(OMe)₄ monomer binds at N–H and loses OMe as MeOH", "equation": "N–H* + Hf(OMe)₄ → N–Hf(OMe)₃* + MeOH", "notation": "A star marks what is bound to the surface. OMe is methoxo. Hf(OMe)₄ arrives as a monomer. Such compounds can form dimers or chains, and the energies leave out what it takes to part those.", "molecules": ["Hf(OMe)₄, tetramethoxohafnium", "MeOH, methanol"], "structure_from": "r²SCAN+rVV10 in our DFT code relaxed it, after a search with a learned potential. In that functional the step's energy is -0.45 eV, where a negative one is downhill. That doesn't show that the step occurs, and the product may have lower forms.", "series": ["Core levels after a step on several surfaces: Hf(OMe)₄ monomer binds at X–H and loses OMe as MeOH, changing the surface", "Core levels after a step on β-Si₃N₄(0001) with 6.0 NH₂ and 6.0 NH per nm²: M(OMe)₄ binds at N–H and loses OMe as MeOH, changing the central atom M", "Core levels after a step on β-Si₃N₄(0001) with 6.0 NH₂ and 6.0 NH per nm²: HfL₄ binds at N–H and loses L as HL, changing the ligand L"], "slab": "The slab was cut from the bulk crystal, with five atomic planes. Its lowest layers are held at the bulk's places, and their cut bonds are capped with H. Its top was annealed with the learned potential PET-MAD-S 1.6, and r²SCAN+rVV10 then chose among several forms. Here its cell has 45 Si, 69 N, 53 H, Hf, 3 C and 3 O in all, on 1.50 nm², which makes 0.67 of the added species per nm². The crystal's own narrow channels run straight through the slab, to its held back.", "definition": "A binding energy is the energy that takes one electron out of that atom's core shell, with the other electrons relaxed and the nuclei held, as in the main line of an X-ray photoelectron spectrum (XPS). It counts from the clean face's vacuum level, with the substrate's own lines held where they are on the clean face, as spectra are aligned in practice. A measured spectrum counts from the sample's Fermi level, and so lies several eV lower, so it's the distances between the lines here, the substrate's included, that compare with one. A shift is this line less the other, so that a positive one is a higher binding energy. Its initial-state part is the change in the depth of the shell's Kohn–Sham level without a hole, and its final-state part is the rest, which is negative where the hole is better screened. Satellites, multiplets and vibrations are left out.", "method": "Plane-wave PAW DFT in VASP 6.6.1, in r²SCAN, HSE06 and PBEsol, all on that one structure, with a cutoff of 450 eV, real-space projectors, Gaussian smearing of 0.05 eV, the Γ point, and the Coulomb kernel cut off across the vacuum. The PAW files are Si_GW, N_GW, H, Hf_sv_GW, C and O. Each energy is the difference of two self-consistent total energies, with and without the hole (ΔSCF). The hole is spherical and has no spin, and the rest of the core is frozen. The runs have no spin. The electron leaves the slab. Our own classical correction turns the thin slab, with a hole in every cell, into a thick solid with one hole. It treats the hole as a charge in a layered dielectric (after Komsa and Pasquarello, Phys. Rev. Lett. 110, 095505, 2013), whose permittivity is the slab's own answer to a field in r²SCAN. With a hole the bands' fillings are held, with few or no empty bands, so VASP's warnings of too few bands and of their order are expected. The energy is minimised until a step gains under 3 meV, or for at most 16 steps (twice, if those still gain over 30), in PBEsol from the ground state's orbitals, and then in each other functional from the last one's. That aims at the state which grows out of the ground state, though where the hole pulls an empty level down, electrons can drift into it. Charges are Bader's, from critic2, and count the hole's own. They're only a rough guide to a shift, since a hole makes its atom's basin swell, and the border between two atoms of one element moves easily. So a species' gain of Bader electrons overstates what the hole draws from the slab, most of all where its atom is bonded to the surface. A bond here is a distance within about 0.4 Å of the sum of two covalent radii.", "scale": "The calculation gives only differences, so each functional is made to match one measured line of each element, which no shift depends on: Hf 4f7/2 at 14.2 eV from the Fermi level in hafnium (as given by the X-Ray Data Booklet), with HSE06 made to match r²SCAN on HfCl4 gas instead; O 1s at 539.9 eV in H2O gas (as given by Ozaki et al., 2016); C 1s at 290.84 eV in CH4 gas (as given by Wang and Chong, 2025); N 1s at 405.52 eV in NH3 gas (as given by Jana and Herbert, 2023); Si 2p3/2 at 107.1 eV in SiH4 gas (our estimate from the 107.3 eV that Ozaki et al., 2016 give for Si 2p, which we take for the doublet's centre). ", "known_errors": "Our lab check was on OH, water and small molecules on oxides, half of them on TiO₂. r²SCAN missed 14 measured shifts between two lines of one element in one sample by 0.30 eV on average, or 11% of their mean size (HSE06 by 0.31 eV and PBEsol by 0.29 eV), and by 1.1 at most, and had the right sign in 14 of the 14 of 0.2 eV or more. It missed 4 distances between lines of unlike elements by 0.34 eV on average, or 0.16% (HSE06 by 0.26 eV and PBEsol by 0.53 eV), and by 0.5 at most. That met our own marks. It had no case like this one, with such a species on this sort of substrate, so these values' errors may be larger. A transition metal's own line in a compound is less sure: r²SCAN missed 6 measured shifts of Ti, Cr, Fe and Co between gases by 0.45 eV on average, or 18% (HSE06 by 0.30 eV). The scale of Hf is set in a metallic crystal, and carries over to other materials less well. On such scales r²SCAN's binding energies of gases were off from measurements by -0.1 to +0.1 eV for Sn, -1.2 to -0.3 eV for Ti, -1.1 to -0.3 eV for Cr, +0.3 to +0.4 eV for Fe and +0.2 to +0.9 eV for Co (at most 0.3%), and no other element was tested. A distance between such a line and another element's has that error too, and shifts between like compounds should be surer. On the molecules by which we chose the PAW files, r²SCAN's shifts differed on average from those of all-electron PySCF, whose whole core relaxes, by 0.04 eV for Hf (2%; 3 molecules; 0.25 eV in the final-state part alone), 0.03 eV for O (2%; 8 molecules; 0.05 eV in the final-state part alone), 0.05 eV for C (1%; 10 molecules; 0.03 eV in the final-state part alone), 0.04 eV for N (1%; 8 molecules; 0.02 eV in the final-state part alone) and 0.18 eV for Si (7%; 6 molecules; 0.11 eV in the final-state part alone). In tests on a few insulators and semiconductors, a line moved by 0.03 eV on average and 0.16 at most with the holes twice as far apart, at the same coverage (21 holes, in PBEsol); by 0.03 eV on average and 0.10 at most with a thicker slab (9 holes, in PBEsol); by 0.01 eV on average and 0.08 at most with a finer k-mesh (15 holes, in PBEsol); by 0.03 eV on average and 0.13 at most with a cutoff of 600 eV and exact projectors (9 holes, in r²SCAN). Between our thin slabs of one compound, the distance of the substrate's own lines from each other varies by up to about 0.4 eV (0.7 in SrTiO₃). No shift of a surface species from a free molecule was checked against measurements, and such a one also has the error of the face's vacuum level. The lines are for this coverage, and include the field of the species in the other cells. In three PBEsol tests outside metals, a quarter of the coverage moved a line by 0.14 to 0.37 eV, or 14 to 27% of the species' change to the vacuum level. A line also depends on its structure: bonds 0.02 Å shorter moved one molecule's Hf 4f by 0.22 eV.", "substrate": {"about": "Its own lines are of a hole on one atom near the clean slab's middle, which is only 4 Å under its outermost atoms, moved by their initial-state shifts to the mean of that element's atoms there.", "binding_energy_eV": {"Si 2p3/2": {"r²SCAN": 104.67, "HSE06": 104.68, "PBEsol": 104.55}, "N 1s": {"r²SCAN": 400.42, "HSE06": 400.44, "PBEsol": 400.55}}, "standard_deviation_of_those_atoms'_levels_in_r²SCAN_eV": {"Si": 0.05, "N": 0.1}, "electronic_permittivity_in_the_slab's_middle_in_r²SCAN": 4.1, "change_of_the_vacuum_level_from_the_clean_face's_in_r²SCAN_eV": 0.5}, "lines": [{"line": "Hf 4f7/2", "atom": "Hf1", "which_is": "Hf in C3H9HfO3, bonded to 3 O, and to 4 N of the surface", "atoms_like_it_with_itself": 1, "bond_lengths_ang": {"O": [2.0, 2.03, 2.04], "surface N": [2.17, 2.39, 2.54, 2.62]}, "height_over_the_clean_face's_outermost_heavy_atom_ang": 0.7, "binding_energy_eV": {"r²SCAN": 19.53, "HSE06": 19.52, "PBEsol": 19.16}, "shifts": [{"from": "free Hf(OMe)4's Hf bonded to 4 O", "eV": {"r²SCAN": -2.0, "HSE06": -2.03, "PBEsol": -2.04}, "initial-state_part_in_r²SCAN_eV": -0.61, "final-state_part_in_r²SCAN_eV": -1.39}], "in_r²SCAN": {"bader_charge_without_and_with_the_hole_e": [2.57, 2.65], "species'_gain_of_bader_electrons_with_the_hole": 0.46, "correction_for_the_hole's_images_already_included_eV": 2.25}}, {"line": "O 1s", "atom": "O2", "which_is": "O in C3H9HfO3, bonded to C and Hf", "atoms_like_it_with_itself": 3, "bond_lengths_ang": {"C": [1.39], "Hf": [2.04]}, "height_over_the_clean_face's_outermost_heavy_atom_ang": 1.8, "binding_energy_eV": {"r²SCAN": 534.45, "HSE06": 534.39, "PBEsol": 534.59}, "shifts": [{"from": "free Hf(OMe)4's O bonded to C and Hf", "eV": {"r²SCAN": -2.43, "HSE06": -2.48, "PBEsol": -2.41}, "initial-state_part_in_r²SCAN_eV": -1.38, "final-state_part_in_r²SCAN_eV": -1.05}], "in_r²SCAN": {"bader_charge_without_and_with_the_hole_e": [-1.24, -0.72], "species'_gain_of_bader_electrons_with_the_hole": 0.19, "range_of_the_like_atoms'_initial-state_shifts_from_this_one_eV": [-0.08, 0.18], "correction_for_the_hole's_images_already_included_eV": 2.36}}, {"line": "C 1s", "atom": "C3", "which_is": "C in C3H9HfO3, bonded to 3 H and O", "atoms_like_it_with_itself": 3, "bond_lengths_ang": {"H": [1.1, 1.1, 1.1], "O": [1.39]}, "height_over_the_clean_face's_outermost_heavy_atom_ang": 3.5, "binding_energy_eV": {"r²SCAN": 289.99, "HSE06": 289.99, "PBEsol": 289.96}, "shifts": [{"from": "free Hf(OMe)4's C bonded to 3 H and O", "eV": {"r²SCAN": -1.98, "HSE06": -2.02, "PBEsol": -1.98}, "initial-state_part_in_r²SCAN_eV": -0.99, "final-state_part_in_r²SCAN_eV": -0.99}], "in_r²SCAN": {"bader_charge_without_and_with_the_hole_e": [0.59, -0.52], "species'_gain_of_bader_electrons_with_the_hole": 0.17, "range_of_the_like_atoms'_initial-state_shifts_from_this_one_eV": [0.0, 0.12], "correction_for_the_hole's_images_already_included_eV": 2.58}}, {"line": "N 1s", "atom": "N4", "which_is": "surface N bonded to 2 H and Si, and to Hf of the species", "atoms_like_it_with_itself": 3, "bond_lengths_ang": {"H": [1.01, 1.01], "Si": [1.74], "species Hf": [2.54]}, "hydrogen_bonds": ["donated to N, 2.31 Å from the H"], "height_over_the_clean_face's_outermost_heavy_atom_ang": 0.1, "binding_energy_eV": {"r²SCAN": 402.22, "HSE06": 402.22, "PBEsol": 402.22}, "shifts": [{"from": "the substrate's own line", "eV": {"r²SCAN": 1.8, "HSE06": 1.79, "PBEsol": 1.66}, "initial-state_part_in_r²SCAN_eV": 1.04, "final-state_part_in_r²SCAN_eV": 0.76}], "in_r²SCAN": {"bader_charge_without_and_with_the_hole_e": [-1.65, -1.44], "range_of_the_like_atoms'_initial-state_shifts_from_this_one_eV": [-0.22, 0.02], "correction_for_the_hole's_images_already_included_eV": 2.13}}, {"line": "N 1s", "atom": "N5", "which_is": "surface N bonded to 2 Si, and to Hf of the species", "atoms_like_it_with_itself": 1, "bond_lengths_ang": {"Si": [1.68, 1.69], "species Hf": [2.17]}, "height_over_the_clean_face's_outermost_heavy_atom_ang": -1.4, "binding_energy_eV": {"r²SCAN": 399.54, "HSE06": 399.58, "PBEsol": 399.72}, "shifts": [{"from": "the substrate's own line", "eV": {"r²SCAN": -0.88, "HSE06": -0.86, "PBEsol": -0.83}, "initial-state_part_in_r²SCAN_eV": -0.77, "final-state_part_in_r²SCAN_eV": -0.11}], "in_r²SCAN": {"bader_charge_without_and_with_the_hole_e": [-2.17, -1.64], "correction_for_the_hole's_images_already_included_eV": 2.04}}], "agreement_of_the_functionals": {"shifts_whose_sign_they_agree_on": 5, "shifts_whose_sign_they_disagree_on": 0, "their_mean_span": "0.07 eV, or 4% of the shifts' mean size"}, "clean_face's_top_atoms'_binding_energies_in_r²SCAN_eV": ["N bonded to 2 H and Si, 0.0 Å deep: 402.16", "N bonded to H and 2 Si, 1.5 Å deep: 400.95", "N bonded to 3 Si, 1.2 Å deep: 400.59", "N bonded to 3 Si, 2.9 Å deep: 400.64"], "structure": {"about": "In Å, with z along the outward normal. The atoms with lines are numbered, and the rest of the species and the slab's nearest atoms follow.", "cell_ang": [[13.158, 0.0, 0.0], [-6.579, 11.395, 0.0], [0.0, 0.0, 23.0]], "atoms": ["Hf1 0.00 0.00 0.00", "O2 0.08 -1.71 1.10", "C3 1.23 0.83 2.81", "N4 2.26 -0.98 -0.63", "N5 0.29 -0.13 -2.15", "C 1.06 -2.28 1.91", "H 1.91 -1.61 2.08", "H 0.65 -2.55 2.89", "H 1.46 -3.20 1.46", "O 1.17 0.87 1.41", "H 1.08 1.83 3.23", "H 2.22 0.48 3.15", "H 0.48 0.16 3.24", "C -1.85 2.00 1.47", "O -1.67 0.93 0.60", "H -1.14 1.98 2.31", "H -1.74 2.97 0.96", "H -2.87 1.98 1.90", "H 2.96 -0.60 -0.01", "H 2.18 -1.98 -0.54", "Si 1.97 -0.27 -2.19", "Si -0.69 -0.08 -3.52", "H -1.41 -2.15 0.01", "H 1.15 2.49 0.16", "H -0.17 3.11 -0.64", "H -2.57 -1.03 -0.17", "N -1.78 -1.46 -0.64", "H -3.96 3.30 0.12", "H 1.10 -5.30 0.14", "H -2.03 3.10 -1.53", "N 0.61 2.45 -0.70", "H 0.01 -4.21 -0.48", "H 4.78 -0.66 -1.45", "H -3.36 0.45 -1.41", "N 2.66 1.30 -2.03", "N 2.46 -1.11 -3.61", "N -1.74 -1.47 -3.57", "N -1.75 1.30 -3.48", "H -4.45 1.81 -0.45", "N 0.23 -0.10 -5.02", "N -4.08 2.72 -0.70", "N 0.60 -5.00 -0.69"]}, "run_times": ["the ground state of a slab in VASP, in PBEsol and then r²SCAN and then HSE06, with its answer to a field (174 atoms): 2,042 s on 16 vCPUs (Intel Xeon).", "a core hole of a slab in VASP, in PBEsol and then r²SCAN and then HSE06, 5 runs (174 atoms): 1,508 to 3,060 s each on 16 vCPUs (AMD EPYC, Intel Xeon)."]}